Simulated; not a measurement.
{"formula": "BaAg6Sb2", "space_group": "P4/mmm", "property": "Bader charges", "method": {"name": "r²SCAN, with Bader's analysis of the density", "program": "our DFT code", "known_error": "In our tests on over 100 crystals, our DFT code's and VASP's mean charges of an element differed by 0.01 e in the median, and by about 0.3 e at most, in perchlorates, where our DFT code's match a calculation with all the electrons."}, "notes": ["Sites are numbered by element in the order of the structure's list, and are given only where an element's atoms differ by 0.05 e or more.", "A Bader charge is not an oxidation state: in a salt it's usually smaller, and in an alloy it also counts how the atoms share the space.", "Our own script averages the atoms' charges, and gives any maximum of the density on a bond between two like atoms of a non-metal or metalloid to those atoms.", "Electrons between the atoms, as in an electride, count as an atom's unless the density has a maximum there.", "The values leave out spin–orbit coupling."], "values": {"mean_charges_e": {"Ba": 1.36, "Ag": -0.05, "Sb": -0.53}, "charges_of_unlike_sites_e": {"Ag1": -0.02, "Ag2": -0.01, "Ag3": -0.07}, "mean_basin_volumes_Å3": {"Ba": 29.1, "Ag": 19.6, "Sb": 32.4}}, "structure": {"cell": {"a": 4.692, "c": 9.617}, "sites": [["Ba", "1a", 0, 0, 0], ["Ag", "1b", 0, 0, 0.5], ["Ag", "1d", 0.5, 0.5, 0.5], ["Ag", "4i", 0, 0.5, 0.3319], ["Sb", "2h", 0.5, 0.5, 0.1725]], "relaxed_in": "r²SCAN", "starting_structure": "a calculated one, made by putting other elements into a structure from the Materials Project or the Crystallography Open Database and relaxing it with the learned potential PET-OMat"}, "ground_state": {"method": "r²SCAN", "program": "our DFT code", "energy_above_hull_meV_per_atom": 39, "magnetic_order": "none"}, "run_times": {"this_property": ["Our DFT code, r²SCAN single point with Bader charges (9 atoms, 432 k-points): 32 s on 4 vCPUs (AMD EPYC)."]}}